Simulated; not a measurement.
{"step": "CH2NC* → CH2* + CN*", "face": "Mo₅Si₃(110)", "about": "Part of a network of reactions for the thermal atomic layer deposition of Mo5Si3 on itself. The slab was cut from the crystal at rev-vdW-DF2's lattice (a = 9.661, c = 4.905 Å), and is 6.8 Å thick, with its lowest 39% of atoms held and Si outermost. In rev-vdW-DF2 it had the lowest surface energy of 18 endings of 3 low-index faces that aren't polar, each in its smallest cell, at chemical potentials midway between those of the film's equilibria with its two neighbouring solids. In rev-vdW-DF2's tests of this slab with Cl, CO and an adatom, a finer k-mesh than the energies' moved an energy of adsorption by up to 0.01 eV (0.7%), a wider cell (where the site was the same) by 0.010 eV (0.5%), and more held layers by 0.11 eV (5.8%), where the percentages are of those energies' mean size.", "method": "Plane-wave PAW DFT in our DFT code. rev-vdW-DF2 made the structures and vibrations, from starts that learned potentials proposed, and r²SCAN+rVV10, optB88-vdW and RPBE are single points on those structures. optB88-vdW is close kin to rev-vdW-DF2, so their agreement shows little, and RPBE has no dispersion, so it binds large fragments too weakly. A star marks what is adsorbed. Each fragment is alone in its cell on a clean face, where a film that grows is crowded and rough. Energies are electronic, with no zero-point energy unless they say so. The slab is Mo30Si24, with its lowest 21 atoms held, in a cell of 1.01 nm² by 22.5 Å, with a dipole correction. Its k-mesh is 2×2 shifted for structures and 3×3 for energies, which are extrapolated from a Gaussian smearing of 0.2 eV. Each energy had a search for lower electronic states. rev-vdW-DF2's also tested for a magnet, and the other methods have spin only where it found one. Wavenumbers are with the slab held still, so by the reduced mass the stretch of a bond to one of its atoms is too low, by up to about half where that atom is much the lighter. Reactants and products are each at their lowest found, and apart, from runs that aren't among those timed here. Atoms count as bonded within 1.22 times the sum of their covalent radii plus 0.1 Å, and hollows of different stacking aren't told apart.", "search": "The learned potential PET-MAD began 18 scans and 40 guesses with the bonds half made, and refined the lowest, which it also tried at 24 other places. Another learned potential climbed from 32 copies of the lowest tops. DFT tried 1 of the lowest paths, and a lower one may exist. Moves between sites and conformers are taken to be faster than the step. One calculator jumped between all these structures, which is the likely cause of any warning on its trajectory's energy.", "known_errors": ["Against 15 barriers of small molecules on Ru, Rh, Ir and NiAl, derived from measurements (three are those of functionals that match molecular beams, one of them RPBE), the mean absolute error was 0.41 eV (46% of the mean size) in rev-vdW-DF2, 0.50 (55%) in r²SCAN+rVV10, 0.35 (39%) in optB88-vdW and 0.16 (18%) in RPBE. On average rev-vdW-DF2 put the 7 from the gas 0.56 eV (77%) too low, the 5 splittings on the surface 0.29 eV (31%) too low and the 3 recombinations 0.28 eV (22%) too high. In rev-vdW-DF2, 29 differences between them of over 0.2 eV (0.87 on average) were 58% off, and 86% had the right sign. So rev-vdW-DF2 missed our pass mark (0.2 eV and 25%, with differences under 50% off and 85% right in sign). RPBE met it. Trends between faces are barely tested. No measured case had a halogen, a precursor or a large ligand, or was on Mo or a silicide.", "A random 162 steps were searched again on PET-MAD alone, about three times as hard and from another seed. In rev-vdW-DF2 its top was over 0.1 eV lower (about 14% of a typical barrier) in 24, and that much higher in 11. Only 10 of the lower ones were converged saddles that lead to the products, and those were at most 0.5 eV lower.", "As a test of the program alone, VASP made r²SCAN+rVV10 single points on the same structures for 1099 steps of smaller fragments without spin. Its barriers differed from our DFT code's by a mean 0.004 eV (0.6% of their mean size), and by at most 0.03."], "outcome": "The top is a saddle that was converged on DFT's forces, with a negative curvature along its mode. DFT relaxations from its two sides gave the structures before and after it. Those could stop at 0.05 eV/Å, so either may be a shelf and no true minimum.", "top_above_the_reactants_eV": {"rev-vdW-DF2": 1.17, "r²SCAN+rVV10": 1.13, "optB88-vdW": 1.15, "RPBE": 1.4, "range": "0.27 eV, 22% of their mean size (0.04 eV without RPBE)"}, "reaction_energy_eV": {"rev-vdW-DF2": -0.47, "r²SCAN+rVV10": -0.66, "optB88-vdW": -0.51, "RPBE": -0.35, "range": "0.31 eV, 62% of their mean size (0.19 eV without RPBE)", "signs": "agree"}, "rates": {"about": "By transition-state theory, at kT/h over the highest in free energy of the top and the two sides, with no tunnelling, diffusion or count of equivalent paths. Where two fragments meet, a constant is per site, and is to be multiplied by both coverages. The adsorbate's atoms vibrate harmonically on a rigid slab, with imaginary modes and those under 50 cm⁻¹ raised to that, which understates the entropy of what is loosely bound.", "°C": [200, 300, 400], "forward": {"rev-vdW-DF2_zero_point_change_to_the_top_eV": -0.06, "rev-vdW-DF2_prefactor_over_the_top_at_300_°C_per_s": "1.3e+12", "log10_rate_constant_per_s": {"rev-vdW-DF2": [0.2, 2.3, 3.8], "r²SCAN+rVV10": [0.8, 2.8, 4.2], "optB88-vdW": [0.5, 2.5, 4.0], "RPBE": [-2.2, 0.3, 2.1], "range": [3.0, 2.5, 2.1], "range_without_RPBE": [0.6, 0.5, 0.4]}}, "backward": {"rev-vdW-DF2_zero_point_change_to_the_top_eV": -0.02, "rev-vdW-DF2_prefactor_over_the_top_at_300_°C_per_s": "7.1e+12", "log10_rate_constant_per_s": {"rev-vdW-DF2": [-4.5, -1.4, 0.7], "r²SCAN+rVV10": [-6.0, -2.7, -0.4], "optB88-vdW": [-4.7, -1.6, 0.5], "RPBE": [-5.7, -2.4, -0.1], "range": [1.5, 1.3, 1.1], "range_without_RPBE": [1.5, 1.3, 1.1]}}}, "in_rev-vdW-DF2": {"apart": {"CH2NC*": "C to 2 Mo", "CH2*": "C to 2 Si", "CN*": "C to 2 Mo; N to 1 Mo"}, "along_the_path": {"before": {"eV_against_the_top_on_the_structures_mesh": -0.96, "parting_N2–C3_Å": 1.46, "bonded": "C to 2 Mo; N to 1 Mo; C to 1 Si"}, "top": {"eV_against_the_top_on_the_structures_mesh": 0.0, "parting_N2–C3_Å": 2.04, "bonded": "C to 2 Mo; N to 1 Mo; C to 1 Si"}, "after": {"eV_against_the_top_on_the_structures_mesh": -0.64, "parting_N2–C3_Å": 2.77, "bonded": "C to 2 Mo; N to 1 Mo; C to 1 Mo and 1 Si"}}, "at_the_top": {"bonds_to_the_slab_Å": {"C1–Mo(s)": [2.04, 2.24], "N2–Mo(s)": [2.53], "C3–Si(s)": [1.85]}, "own_bonds_Å": {"C1–N2": 1.22, "C3–H4": 1.09, "C3–H5": 1.09}, "bader_charge_e": -1.32, "bader_charges_e": {"C1": 0.34, "N2": -1.13, "C3": -0.68, "H4": 0.08, "H5": 0.07}, "work_function_eV": {"clean": 4.92, "with_it": 4.77}, "d_band_centre_of_the_bonded_atoms_when_clean_eV": -0.32, "largest_move_of_a_slab_atom_Å": 0.15, "wavenumbers_cm-1": "309i 105 156 180 318 412 476 531 644 853 943 1322 1734 3011 3116", "structure_Å": "C1 0.00 0.00 0.78; N2 0.65 0.64 1.58; C3 0.98 2.66 1.61; H4 1.67 2.50 2.44; H5 -0.06 2.84 1.92; Mo(s) 1.09 1.07 -0.87; Mo(s) -0.79 -0.92 -0.87; Si(s) 1.55 3.50 0.07"}}, "run_times": ["a search for a fragment's poses with the learned potential PET-MAD (59 atoms): 323 s on 16 vCPUs (Intel Xeon).", "a search for a step's saddles with the learned potential PET-MAD (59 atoms): 1,266 s on 16 vCPUs (Intel Xeon).", "rev-vdW-DF2 search for a saddle and its ends in our DFT code, with the learned potential PET-MAD choosing the steps (59 atoms): 552 s on 16 vCPUs (Intel Xeon).", "rev-vdW-DF2 relaxation of a slab in our DFT code (54 atoms): 20 s on 16 vCPUs (AMD EPYC).", "rev-vdW-DF2 single point on a slab in our DFT code, with a search for lower electronic states, 3 runs (54 to 59 atoms): 14 to 137 s each on 16 vCPUs (AMD EPYC, Intel Xeon).", "r²SCAN+rVV10 single point on a slab in our DFT code, with a search for lower electronic states, 2 runs (54 to 59 atoms): 105 s each on 16 vCPUs (AMD EPYC, Intel Xeon).", "optB88-vdW single point on a slab in our DFT code, with a search for lower electronic states, 2 runs (54 to 59 atoms): 19 to 43 s each on 16 vCPUs (AMD EPYC, Intel Xeon).", "RPBE single point on a slab in our DFT code, with a search for lower electronic states, 2 runs (54 to 59 atoms): 16 to 18 s each on 16 vCPUs (AMD EPYC).", "searches for saddles and their ends with a learned potential, and not DFT (59 atoms): 22 s on one shared H100.", "rev-vdW-DF2 force constants of an adsorbate by finite differences in our DFT code (59 atoms): 340 s on 16 vCPUs (AMD EPYC)."]}